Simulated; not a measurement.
{"formula": "CaScMgIn", "space_group": "F-43m", "property": "plasma frequency and Fermi velocity", "method": {"name": "r²SCAN", "program": "The DFT code and BoltzTraP2 26.3.1", "known_error": "In our tests on 28 metals, its plasma frequencies missed the measured ones by 13% in the median and were mostly too high, most of all in the magnets Fe and FeSn, at 1.7 and 2.6 times the measured."}, "notes": ["BoltzTraP2 interpolated the bands from 455 irreducible k-points. The sums over the Fermi surface are at 300 K, without spin–orbit coupling. The plasma frequency is Drude's, unscreened. All electrons are taken to have one mean free path λ, which isn't calculated. Correlations that make electrons heavier are left out."], "structure": {"cell": {"a": 7.397}, "sites": [["Ca", "4a", 0, 0, 0], ["Sc", "4b", 0.5, 0.5, 0.5], ["Mg", "4c", 0.25, 0.25, 0.25], ["In", "4d", 0.75, 0.75, 0.75]], "relaxed_in": "r²SCAN", "starting_structure": "a calculated one from the Alexandria database"}, "values": {"plasma_frequency_eV": 2.76, "rms_fermi_velocity_1e5_m_per_s": 3.72, "resistivity_times_mean_free_path_1e-16_ohm_m2": 25.7}, "ground_state": {"method": "r²SCAN", "program": "dft", "energy_above_hull_meV_per_atom": 73, "magnetic_order": "none"}, "notes_on_the_results": {"notes": ["On their own k-mesh, these sums have 0.53 states per eV and atom at the Fermi level."]}, "run_times": {"this_property": ["r²SCAN single point with band energies, 7 runs (4 atoms, 432 k-points): from 7 s (bands at 35 k-points) to 27 s (bands at 320 k-points) on 4 vCPUs (AMD EPYC), summing to 2.2 min.", "BoltzTraP2, band interpolation and Boltzmann transport, 4 runs (4 atoms, 3 bands): from 3 s (73 irreducible k-points) to 5 s (455 irreducible k-points) on 4 vCPUs (AMD EPYC), summing to 16 s.", "Together these used 9.9 vCPU-minutes."]}}